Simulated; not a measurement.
{"formula": "YMgPtZn", "space_group": "F-43m", "property": "optical response and colour of a metal", "method": {"name": "r²SCAN", "program": "dft", "known_error": "In our tests on 21 metals, its reflectance near 633 nm missed the measured one by 4 percentage points in the median, but by 19 to 28 in copper, TiN and AuAl₂, and in an earlier test by 38 in VN."}, "notes": ["The spectrum is that of independent particles, without local fields or spin–orbit coupling. The free electrons' damping isn't calculated, but taken as 0.1 eV. The transitions between bands are smeared by 0.1 eV, and their lifetimes, which would smooth peaks and dips, are left out.", "A reflectance is a flat surface's at normal incidence, and the colour is that of its mirror reflection in daylight. They and ε are means over polarisations. The film is free-standing and has that mean ε, and the sunlight is AM1.5G. The sphere is far smaller than the wavelength, and a value for a range is a mean over photon energy. The dip is the lowest clear local minimum from 390 to 750 nm, and its place is only rough.", "The lowest plasmon is taken as the first energy at which ε₁ rises through zero with an ε₂ under 2, or under 5 if that zero is sharp. The strongest peak of energy loss can lie far higher. Over 8 eV ε₁ often grazes zero, so the plasmon can be many eV wide, and another zero could have counted. Its energy hasn't been tested against measurement."], "values": {"unscreened_plasma_energy_of_free_electrons_eV": 5.95, "lowest_plasmon_eV": 12.93, "interband_onset_eV": null, "reflectance_percent": {"450 nm": 28, "550 nm": 43, "633 nm": 69, "650 nm": 71}, "permittivity_at_633_nm": {"ε1": -7.2, "ε2": 5.2}, "dip_in_reflectance": {"wavelength_nm": 470, "reflectance_percent": 27}, "interband_ε2": {"0.5 eV": 73, "0.75 eV": 52, "1 eV": 24, "1.25 eV": 12, "1.5 eV": 7.8, "2 eV": 4.6, "3 eV": 9.2, "5 eV": 5.3}, "plasmonic_quality_−ε1/ε2_at_633_nm": 1.4, "colour_CIELAB": {"L*": 74, "a*": 16, "b*": 22, "C*": 27}, "sunlight_absorbed_by_an_opaque_piece_percent": 33, "daylight_through_a_10_nm_film_percent": 58, "absorption_of_a_small_sphere_in_water_um2_per_um3": {"400 to 700 nm": 29, "700 to 1350 nm": 3.9}, "mean_interband_ε2_from_800_to_2500_nm": 31}, "structure": {"cell": {"a": 6.732}, "sites": [["Y", "4a", 0, 0, 0], ["Mg", "4b", 0.5, 0.5, 0.5], ["Pt", "4c", 0.25, 0.25, 0.25], ["Zn", "4d", 0.75, 0.75, 0.75]], "relaxed_in": "r²SCAN", "starting_structure": "a calculated one from the Alexandria database"}, "ground_state": {"method": "r²SCAN", "program": "dft", "energy_above_hull_meV_per_atom": 103, "magnetic_order": "none"}, "notes_on_the_results": {"notes": ["The mean ε₁ first rises through zero at 2.44 eV, but with an ε₂ of 5.2 that is too damped to count as a plasmon. The lowest zero that is sharp, or has little loss, is the plasmon at 12.93 eV.", "Up to 8 eV, the mean ε₂ of the transitions between bands has local peaks of 12 at 3.5 eV and 8.7 at 6.1 eV. It is already over 1 at 0.3 eV, the lowest energy that is looked at, so no onset is given. A clear window, in which it stays under 1 just above the plasmon, is looked for only where the plasmon lies under 5 eV.", "Between 0.5 and 5 eV, a small sphere of it in water absorbs with its most prominent peak at 2.16 eV, where its cross-section for each volume is 48 μm² per μm³ and ε is −3.4 + 4.8i. By 5 eV that cross-section has risen further, to 79. The sphere's plasmon needs ε₁ near −3.5 and a small ε₂."]}, "run_times": {"this_property": ["r²SCAN single point with independent-particle optics (4 atoms, 9×9×9 k-mesh, 60 bands, k·p interpolation between the k-points): 29 s on 4 vCPUs (AMD EPYC)."]}}